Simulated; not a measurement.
{"formula": "Pb3CrO6", "space_group": "Cmc2_1", "property": "relaxed structure and formation energy", "method": {"name": "r²SCAN+rVV10", "program": "dft", "known_error": "On crystals of molecules or chains in our tests, it missed measured formation enthalpies by 0.07 eV per atom and volumes by 3% on average. Its competing phases and elements may have used any of our builds. Put on one zero, their energies agreed within 0.13 meV per atom in nine of ten, but about one magnetic run in fifty ended in another state."}, "notes": ["A learned potential took the relaxation's first steps, and DFT finished it. No distortion of lower symmetry was looked for, except any that an order of spins or orbitals brings, so the crystal may be unstable against one.", "The values with spin–orbit coupling rest on a further run, with no atom moved. All the others leave it out. In our tests on four compounds of Pb, formation energies lay 0.12 eV per atom below measured enthalpies on average without the coupling, and 0.03 below with it.", "The hull is built from a list of measured and predicted phases of these elements, in the same method. Most of those were relaxed by a learned potential and then loosely by DFT, which in a few left the potential's cell as it was.", "In our tests the cohesive energies of 22 transition metals missed by 0.4 eV per atom on average, and a compound carries its elements' errors in proportion.", "Without spin–orbit coupling, which lowers free atoms of Tl, Pb, Bi and Po, the cohesive energy is too high.", "A label such as Pb1 counts that element's sites, in the structure's order.", "The formation energy is relative to fcc Pb, antiferromagnetic bcc Cr and O₂ molecules.", "Our list of phases has no other structure of this formula, so none was compared.", "The gap in r²SCAN+rVV10 is typically 20 to 30% too narrow, by our tests."], "structure": {"cell": {"a": 9.213, "b": 12.202, "c": 6.003}, "sites": [["Pb", "4a", 0, 0.1005, 0], ["Pb", "8b", 0.2045, 0.4067, 0.0163], ["Cr", "4a", 0, 0.304, 0.5549], ["O", "4a", 0, 0.2845, 0.2879], ["O", "4a", 0, 0.4366, 0.6155], ["O", "8b", 0.1452, 0.2465, 0.6673], ["O", "8b", 0.1578, 0.0058, 0.2589]], "relaxed_in": "r²SCAN+rVV10", "before_relaxation": {"source": "a calculated one from the Alexandria database", "space_group": "Cmc2_1", "cell": {"a": 9.596, "b": 12.469, "c": 6.085}, "sites": [["Pb", "4a", 0, 0.0982, 0], ["Pb", "8b", 0.211, 0.4066, 0.0178], ["Cr", "4a", 0, 0.3061, 0.5529], ["O", "4a", 0, 0.2934, 0.2829], ["O", "4a", 0, 0.436, 0.6255], ["O", "8b", 0.1418, 0.2462, 0.6595], ["O", "8b", 0.1552, 0.0054, 0.2606]]}}, "values": {"formation_energy_eV_per_atom": -1.591, "energy_above_hull_meV_per_atom": 23, "cohesive_energy_eV_per_atom": 4.61, "band_gap_eV": 1.51, "gap_is_direct": false, "least_direct_gap_eV": 1.52, "density_g_per_cm3": 7.57, "volume_Å3_per_atom": 16.87, "magnetic_order": "none", "formation_energy_with_spin_orbit_eV_per_atom": -1.506, "band_gap_with_spin_orbit_eV": 1.52, "least_direct_gap_with_spin_orbit_eV": 1.53, "dimensions_of_bonding": 1, "is_polar": true, "nearest_neighbours_Å": {"Cr–O": 1.62, "Pb–O": 2.27}, "neighbours": {"Pb1": "7 O (4 at 2.42 to 2.43 and 3 at 2.83 to 2.99 Å)", "Pb2": "6 O at 2.27 to 2.92 Å [1 more O at 3.08 Å]", "Cr": "4 O (1 at 1.62, 2 at 1.65 and 1 at 1.66 Å) [CrO₄ tetrahedron]", "O1": "1 Cr at 1.62 Å and 3 Pb (1 at 2.83 and 2 at 2.90 Å)", "O2": "1 Cr at 1.66 Å and 2 Pb at 2.75 Å", "O3": "1 Cr at 1.65 Å and 3 Pb (1 at 2.50, 1 at 2.92 and 1 at 2.99 Å)", "O4": "4 Pb at 2.27 to 2.43 Å"}, "shortest_distances_of_other_pairs_Å": {"Pb–Cr": 3.58, "Pb–Pb": 3.61}, "lowest_mixture_of_other_formulas": [{"formula": "Pb2CrO5", "space_group": "C2/m", "share_of_atoms": 0.8, "formation_energy_eV_per_atom": -1.699, "structure_is_from": "the Materials Project"}, {"formula": "PbO", "space_group": "P4/nmm", "share_of_atoms": 0.2, "formation_energy_eV_per_atom": -1.271, "structure_is_from": "the Materials Project"}], "energy_above_that_mixture_meV_per_atom": 23}, "notes_on_the_results": {"notes": ["Through its 7 O, Pb1 shares edges with 8 Pb and 1 Cr, and corners with 2 Pb and 1 Cr. Through its 6 O, Pb2 shares edges with 4 Pb, and corners with 5 Pb (Pb–O–Pb 112 to 131°) and 4 Cr. Through its 4 O, Cr shares an edge with 1 Pb, and corners with 9 Pb.", "The strongest bonds, judged by their lengths, form chains, and the shortest contact between those is Pb–O at 2.75 Å.", "No moments survive from a start with parallel spins.", "The band gap is indirect, from a point near k = (0.44, 0, 0) to a point near k = (0.71, 0, 0). At their nearest, the two edges' k-points lie 0.18 Å⁻¹ apart. The least direct gap lies at a point near k = (0.66, 0, 0). Here k is in the reciprocal axes of the conventional cell."]}, "run_times": {"relaxation_and_ground_state": ["The learned potential PET-OMat, first guess at the structure, which DFT may not use (20 atoms): 13 s on 4 vCPUs (AMD EPYC).", "r²SCAN+rVV10 single point, 2 runs (20 atoms): 8 s (24 k-points) and 22 s (32 k-points, spin-polarised) on 4 vCPUs.", "r²SCAN+rVV10 relaxation, 2 runs (20 atoms): 50 s (32 k-points, 10 steps) and 73 s (120 k-points, 2 steps) on 4 vCPUs (Intel Xeon).", "r²SCAN+rVV10 single point with band energies (20 atoms, 32 k-points, bands at 57 k-points): 3 s on one H100 GPU.", "r²SCAN+rVV10 single point with band energies (20 atoms, 32 k-points, bands at 15 k-points): 16 s on 4 vCPUs (AMD EPYC 9R45).", "r²SCAN+rVV10+SOC single point with band energies (20 atoms, 24 k-points, bands at 12 k-points): 15 s on 16 vCPUs (AMD EPYC).", "Together these used 16 vCPU-minutes and 3 s of an H100."]}}